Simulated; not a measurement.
{"formula": "NaAg2RhF8", "space_group": "P-1", "property": "effective masses", "method": {"name": "r²SCAN without spin–orbit coupling or phonons, as the bare bands' conductivity masses, averaged over each edge's carriers at 300 K", "program": "The DFT code and BoltzTraP2 26.3.1", "known_error": "Our tests don't cover masses that fail their checks, or that are from a gap under 0.1 eV."}, "notes": ["Carrier masses, by BoltzTraP2 on the DFT code's bands in r²SCAN without spin–orbit coupling, whose gap is 0.07 eV. They are averaged over the carriers in all of a band edge's valleys at 300 K, with one relaxation time. The figures in these notes are only a guide, and aren't given as values.", "Values are capped at 50 mₑ. A heavier mass is only rough, and the interpolation's noise can make it far too light.", "The remaining notes are on the crystal's structure and ground state.", "r²SCAN can choose the wrong magnetic order, or give one to a crystal that really has none."], "caution": "Some of these results are doubtful; see the notes after them.", "values": {"electron_mass_mₑ": null, "hole_mass_mₑ": null}, "structure": {"cell": {"a": 5.002, "b": 5.094, "c": 6.908, "alpha": 89.85, "beta": 89.6, "gamma": 85.41}, "sites": [["Na", "1a", 0, 0, 0], ["Ag", "2i", 0.4989, 0.5003, 0.2504], ["Rh", "1b", 0, 0, 0.5], ["F", "2i", 0.1477, 0.1987, 0.2956], ["F", "2i", 0.148, 0.1994, 0.702], ["F", "2i", 0.3186, 0.745, 0.4999], ["F", "2i", 0.3448, 0.7159, 0.9993]], "relaxed_in": "r²SCAN", "starting_structure": "a calculated one from the Alexandria database"}, "ground_state": {"method": "r²SCAN", "program": "dft", "energy_above_hull_meV_per_atom": 32, "magnetic_order": "antiferromagnetic", "kind_of_order_is_decided_in_this_method": false}, "notes_on_the_results": {"notes": ["Electrons: 15.9 mₑ at 12° from [10−1], 30.5 at 14° from [110] and 43.9 at 13° from [1−11], with a harmonic mean of 25.3. Their density-of-states mass, with all bands and valleys, is 15.6 mₑ. At the edge's own wavevector, the next band of its spin lies 0.49 eV higher. Among the states within 0.1 eV of the edge, that vertical distance falls to about 0.34 eV.", "Holes: 2.76 mₑ at 3° from the normal to the ab plane, 11.0 at 5° from [1−10] and 73 at 5° from [110], with a harmonic mean of 6.43. Their density-of-states mass, with all bands and valleys, is 12.6 mₑ. At the edge's own wavevector, the next band of its spin lies 0.39 eV lower. Among the states within 0.1 eV of the edge, that vertical distance falls to about 0.22 eV.", "The magnetic cell is twice as large as the crystal's primitive cell. That folds the bands, so the next band can be the same one, brought from another wavevector.", "With a gap under 0.1 eV the masses are unsure, since a slight error in the levels could close it, or change a light mass greatly.", "The remaining notes are on the crystal's structure and ground state.", "The crystal's structure is within 0.1 Å of space group P2/m.", "The crystal's relaxation began in space group Cmmm with 12 atoms in the primitive cell, and didn't keep that symmetry.", "The magnetic order is undecided, since the lowest states are too close to rank with confidence.", "Without a U, the gap in r²SCAN of a compound with moments on an open d shell can be several times too narrow.", "The ground state leaves out spin–orbit coupling, which is strong on Rh, and can change or remove the moments, and with them the order and any gap."]}, "run_times": {"this_property": ["r²SCAN single point with band energies, 6 runs (24 atoms, 256 k-points, spin-polarised): from 64 s (bands at 1 k-point) to 4.0 min (bands at 320 k-points) on 16 vCPUs, summing to 13 min.", "BoltzTraP2, band interpolation and Boltzmann transport (24 atoms, 8 bands, 629 irreducible k-points): 7 s on 4 vCPUs (AMD EPYC).", "Together these used 3.4 vCPU-hours."]}}